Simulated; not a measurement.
{"material": "amorphous Al₆₈La₃₂ oxide", "family": "optical oxide films and glasses", "design": {"base": "Al", "second": "La", "second_percent": 32, "third": null, "third_percent": 0, "fourth": null, "fourth_percent": 0}, "nominal_atomic_percent": {"Al": 27.2, "La": 12.8, "O": 60.0}, "method": "One cell of this glass, which learned potentials quenched from the melt and DFT then relaxed. One cell's values scatter about the glass's. Springs kept the hot anions from pairing. So fast a quench leaves more disorder than a real glass has, and the composition may really crystallise or unmix. VASP then calculated the cells in r²SCAN+rVV10 at one k-point, without spin. A cell counts as relaxed if no force is over 0.15 eV/Å. A learned potential proposes how the ions follow a strain or a field, and directions in which it slides are pinned. That can leave one cell's modulus a fifth too high. The moduli are Voigt's averages, an upper bound. Neighbours are counted within 1.32 times the cation's usual distance to its three nearest anions, and their means are over the cations. The mean bond length averages each kind of bond's median. The formation energy is from the elements' crystals and molecules, whose runs had their own cutoff and k-meshes, with no correction. The electrons' responses are plain r²SCAN's. The spectrum is of independent electrons on a finer mesh, with the empty bands raised by HSE06's shift. Tauc's line is fitted where α is 30,000 to 200,000 per cm, and no gap is given where it ends well below the cells' lowest transitions. The index is at 633 nm, from ε∞ in a finite field, with that spectrum's dispersion.", "check_against_measurements": {"summary": "Against measurements on dense films and bulk glasses of oxides and oxynitrides, this method's mean error, and its root-mean-square error in a change, were: density 1% low and 5% (45 cases); Young's modulus 18% low and 21% (29 cases); index 1% high and 3% (34 cases); dielectric constant κ 3% low and 37% (76 cases); Tauc gap 13% low and 23% (31 cases, and 1 with no value). Over amorphous materials of all sorts, they were 1% high and 2% for 50 bond lengths, and 1% high and 13% for 53 coordination numbers. No formation energy or thermal conductivity was compared.", "properties": {"density": {"bar": "met", "least_change_taken_as_resolved": "12%"}, "Young's modulus": {"bar": "missed, with an error in a change of 21% (23% among films), against a bar of 11% and 64% for predicting no change", "least_change_taken_as_resolved": "26%"}, "refractive index": {"bar": "missed, with an error in a change of 4.1% among films, against a bar of 3.5% and 19% for predicting no change", "least_change_taken_as_resolved": "7%"}, "dielectric constant κ": {"bar": "missed, with an error in a change of 37% (45% among films), against a bar of 15% and 90% for predicting no change", "least_change_taken_as_resolved": "57%"}, "Tauc gap": {"bar": "missed, with an error in a change of 23%, against a bar of 9% and 39% for predicting no change", "least_change_taken_as_resolved": "26%"}, "mean bond length": {"bar": "missed, with an error in a change of 2.7% among films, against a bar of 2% and 22% for predicting no change", "least_change_taken_as_resolved": "4%"}, "mean coordination number": {"bar": "missed, with an error in a change of 13% (15% among films), against a bar of 10% and 69% for predicting no change", "least_change_taken_as_resolved": "17%"}}}, "atoms_in_the_cell": {"Al": 27, "La": 13, "O": 60}, "density_g_per_cm3": 4.166, "youngs_modulus_gpa": 75.553, "mean_coordination": 4.85, "mean_bond_length_angstrom": 2.07, "formation_energy_ev_per_atom": -3.395, "bulk_modulus_gpa": 80.818, "shear_modulus_gpa": 28.104, "failures": [], "structure_from_the_learned_potential": {"cubic_cell_side_angstrom": 11.152, "positions_angstrom": {"Al": [[1.071, 4.445, 6.778], [2.243, 5.005, 9.573], [10.448, 10.822, 6.036], [6.403, 0.408, 6.871], [5.58, 10.515, 3.773], [4.615, 6.405, 10.669], [4.665, 3.637, 4.22], [10.945, 9.173, 3.396], [5.379, 2.997, 6.983], [0.242, 4.753, 0.338], [4.802, 9.14, 0.089], [7.083, 2.538, 10.757], [0.129, 7.988, 0.75], [2.413, 6.496, 1.113], [9.74, 6.372, 2.709], [0.786, 0.57, 2.407], [2.897, 9.335, 2.618], [6.903, 8.809, 5.301], [7.046, 10.722, 9.705], [0.29, 1.625, 7.126], [6.725, 2.06, 2.467], [9.634, 2.19, 1.35], [2.66, 11.113, 0.038], [5.621, 4.58, 9.074], [6.171, 5.731, 5.87], [8.628, 9.171, 7.638], [4.806, 1.235, 9.138]], "La": [[8.623, 6.776, 10.536], [10.526, 10.976, 10.157], [9.402, 3.413, 8.806], [10.016, 6.561, 5.845], [8.052, 9.659, 1.826], [3.318, 3.044, 0.797], [8.554, 3.159, 4.921], [5.714, 6.877, 2.78], [2.696, 1.02, 5.164], [0.897, 3.899, 3.479], [2.688, 7.175, 5.506], [1.486, 8.202, 8.754], [5.461, 8.229, 8.258]], "O": [[8.102, 7.861, 8.626], [1.465, 3.766, 10.486], [3.617, 9.972, 1.056], [3.688, 1.126, 10.422], [10.647, 8.278, 10.296], [10.097, 5.031, 10.17], [1.346, 5.308, 5.273], [5.672, 4.802, 7.282], [1.744, 8.057, 1.515], [10.076, 10.205, 4.464], [6.246, 10.502, 5.473], [8.304, 10.2, 10.726], [6.888, 2.09, 6.655], [0.994, 0.108, 6.467], [3.972, 7.949, 10.225], [10.922, 1.678, 8.787], [1.941, 5.391, 7.942], [6.067, 6.286, 9.716], [10.707, 7.478, 3.77], [10.085, 10.073, 7.658], [6.264, 3.048, 3.817], [4.872, 2.931, 8.659], [8.777, 2.121, 10.958], [10.443, 4.434, 6.952], [9.91, 1.419, 6.188], [2.007, 1.047, 1.246], [3.387, 3.193, 3.14], [0.701, 7.759, 6.62], [8.466, 2.257, 2.646], [4.261, 2.783, 5.698], [7.802, 5.274, 5.599], [9.854, 4.978, 3.796], [8.436, 8.576, 6.001], [4.797, 0.502, 7.552], [3.431, 8.111, 7.424], [10.644, 6.345, 1.163], [6.026, 2.679, 0.976], [3.996, 4.907, 9.946], [10.308, 9.093, 1.734], [6.526, 1.221, 9.73], [1.464, 2.765, 6.548], [1.75, 6.404, 10.572], [10.738, 3.505, 1.421], [1.571, 10.254, 10.155], [0.915, 1.616, 3.78], [3.615, 7.902, 3.385], [6.513, 8.96, 3.6], [5.913, 7.493, 5.917], [7.157, 3.951, 9.73], [1.727, 4.99, 1.627], [5.478, 10.027, 9.906], [4.957, 5.348, 4.612], [3.863, 10.553, 3.75], [1.312, 10.099, 3.1], [6.458, 0.325, 2.635], [4.162, 6.127, 1.166], [6.101, 8.384, 0.94], [7.323, 10.423, 7.941], [8.181, 6.984, 2.136], [10.465, 0.637, 1.437]]}}, "structure_relaxed_by_dft": {"cubic_cell_side_angstrom": 11.168, "positions_angstrom": {"Al": [[1.088, 4.451, 6.79], [2.27, 5.006, 9.58], [10.441, 10.851, 6.038], [6.407, 0.406, 6.878], [5.587, 10.528, 3.782], [4.637, 6.408, 10.684], [4.663, 3.643, 4.224], [10.946, 9.189, 3.396], [5.38, 2.994, 6.99], [0.259, 4.763, 0.335], [4.807, 9.146, 0.094], [7.095, 2.541, 10.765], [0.13, 8.0, 0.754], [2.428, 6.512, 1.117], [9.744, 6.368, 2.7], [0.783, 0.571, 2.415], [2.892, 9.344, 2.627], [6.905, 8.82, 5.316], [7.045, 10.737, 9.721], [0.28, 1.629, 7.132], [6.732, 2.068, 2.468], [9.651, 2.196, 1.35], [2.672, 11.127, 0.046], [5.639, 4.586, 9.079], [6.177, 5.744, 5.88], [8.638, 9.186, 7.654], [4.808, 1.245, 9.15]], "La": [[8.641, 6.789, 10.563], [10.545, 10.98, 10.185], [9.427, 3.422, 8.833], [10.044, 6.567, 5.842], [8.053, 9.669, 1.829], [3.319, 3.036, 0.796], [8.554, 3.183, 4.913], [5.729, 6.88, 2.782], [2.701, 1.015, 5.193], [0.916, 3.909, 3.473], [2.734, 7.141, 5.541], [1.499, 8.216, 8.777], [5.472, 8.245, 8.28]], "O": [[8.129, 7.879, 8.657], [1.482, 3.772, 10.497], [3.618, 9.975, 1.062], [3.694, 1.127, 10.438], [10.674, 8.298, 10.311], [10.133, 5.045, 10.19], [1.345, 5.31, 5.274], [5.681, 4.805, 7.284], [1.745, 8.072, 1.51], [10.076, 10.217, 4.466], [6.258, 10.516, 5.479], [8.302, 10.214, 10.752], [6.892, 2.094, 6.659], [0.976, 0.116, 6.462], [3.987, 7.951, 10.24], [10.913, 1.673, 8.794], [1.984, 5.394, 7.942], [6.088, 6.294, 9.726], [10.686, 7.494, 3.762], [10.081, 10.113, 7.671], [6.263, 3.054, 3.822], [4.881, 2.939, 8.67], [8.791, 2.125, 10.976], [10.475, 4.461, 6.984], [9.915, 1.442, 6.189], [2.006, 1.037, 1.251], [3.39, 3.206, 3.131], [0.718, 7.752, 6.648], [8.474, 2.285, 2.642], [4.259, 2.787, 5.701], [7.812, 5.305, 5.584], [9.87, 4.976, 3.795], [8.437, 8.575, 6.023], [4.801, 0.515, 7.559], [3.446, 8.162, 7.433], [10.667, 6.353, 1.164], [6.034, 2.69, 0.972], [4.021, 4.91, 9.961], [10.312, 9.101, 1.73], [6.529, 1.222, 9.744], [1.468, 2.767, 6.568], [1.773, 6.404, 10.584], [10.769, 3.506, 1.416], [1.57, 10.27, 10.185], [0.92, 1.626, 3.784], [3.599, 7.903, 3.4], [6.516, 8.967, 3.612], [5.91, 7.504, 5.935], [7.174, 3.955, 9.738], [1.738, 5.003, 1.621], [5.48, 10.037, 9.929], [4.958, 5.357, 4.622], [3.863, 10.565, 3.754], [1.301, 10.111, 3.094], [6.471, 0.329, 2.647], [4.179, 6.136, 1.166], [6.108, 8.394, 0.949], [7.316, 10.424, 7.958], [8.181, 6.971, 2.112], [10.472, 0.636, 1.448]]}}, "run_times": ["melt and quench on the learned potential PET-MAD-S 1.6 (with VASP's single points, to correct its pressure), 6 runs (100 atoms): 5,394 to 8,168 s each on 4 vCPUs (AMD EPYC).", "r²SCAN+rVV10 relaxation in VASP, 6 runs (100 atoms): 460 to 786 s each on 16 vCPUs (AMD EPYC).", "r²SCAN response to a field in VASP, 4 runs (100 atoms): 2,182 to 2,895 s each on 16 vCPUs (AMD EPYC).", "r²SCAN+rVV10 force constants in VASP, 4 runs (100 atoms): 723 to 911 s each on 16 vCPUs (AMD EPYC).", "r²SCAN+rVV10 elastic constants in VASP, 5 runs (100 atoms): 941 to 4,863 s each on 16 vCPUs (AMD EPYC, Intel Xeon).", "HSE06 levels in VASP, 4 runs (100 atoms): 253 to 362 s each on 16 vCPUs (AMD EPYC).", "r²SCAN optical spectrum in VASP, 4 runs (100 atoms): 766 to 874 s each on 16 vCPUs (AMD EPYC, Intel Xeon).", "r²SCAN+rVV10 elastic constants in VASP, with no result: 1,528 s on 16 vCPUs (AMD EPYC)."]}